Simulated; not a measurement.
{"formula": "KNbSiO5", "space_group": "C2/c", "property": "relaxed structure and formation energy", "method": {"name": "r²SCAN", "program": "dft", "known_error": "On oxides and halides in our tests, it missed measured formation enthalpies by 0.07 eV per atom and volumes by 1% on average. Its competing phases and elements may have used any of our builds. Put on one zero, their energies agreed within 0.13 meV per atom in nine of ten, but about one magnetic run in fifty ended in another state."}, "notes": ["A learned potential took the relaxation's first steps, and DFT finished it. No distortion of lower symmetry was looked for, except any that an order of spins or orbitals brings, so the crystal may be unstable against one.", "The hull is built from a list of measured and predicted phases of these elements, in the same method. Most of those were relaxed by a learned potential and then loosely by DFT, which in a few left the potential's cell as it was.", "In our tests the cohesive energies of 22 transition metals missed by 0.4 eV per atom on average, and a compound carries its elements' errors in proportion.", "A label such as O1 counts that element's sites, in the structure's order.", "The formation energy is relative to bcc K, bcc Nb, diamond Si and O₂ molecules.", "Our list of phases has no other structure of this formula, so none was compared.", "In a wide-gap oxide of Ti, V, Nb, Ta, Mo or W, the gap in r²SCAN is typically 0 to 15% below the measured edge of absorption, by our tests."], "structure": {"cell": {"a": 6.931, "b": 9.022, "c": 7.438, "beta": 115.94}, "sites": [["K", "4e", 0, 0.3314, 0.25], ["Nb", "4a", 0, 0, 0], ["Si", "4e", 0, 0.6874, 0.25], ["O", "4e", 0, 0.0575, 0.25], ["O", "8f", 0.0801, 0.2059, 0.6165], ["O", "8f", 0.1971, 0.4222, 0.8918]], "relaxed_in": "r²SCAN", "before_relaxation": {"source": "a calculated one from the Alexandria database", "space_group": "C2/c", "cell": {"a": 7.049, "b": 9.13, "c": 7.569, "beta": 116.28}, "sites": [["K", "4e", 0, 0.3304, 0.25], ["Nb", "4a", 0, 0, 0], ["Si", "4e", 0, 0.687, 0.25], ["O", "4e", 0, 0.0566, 0.25], ["O", "8f", 0.0779, 0.207, 0.6161], ["O", "8f", 0.1967, 0.423, 0.8891]]}}, "values": {"formation_energy_eV_per_atom": -2.833, "energy_above_hull_meV_per_atom": 62, "cohesive_energy_eV_per_atom": 6.1, "band_gap_eV": 3.28, "gap_is_direct": false, "least_direct_gap_eV": 3.34, "density_g_per_cm3": 3.81, "volume_Å3_per_atom": 13.07, "magnetic_order": "none", "dimensions_of_bonding": 3, "is_polar": false, "nearest_neighbours_Å": {"Si–O": 1.64, "Nb–O": 1.93, "K–O": 2.47}, "neighbours": {"K": "7 O at 2.47 to 2.77 Å [4 more O at 3.56 to 3.58 Å]", "Nb": "6 O (2 at 1.93 and 4 at 2.02 Å) [NbO₆ octahedron, angles 84 to 96°]", "Si": "4 O at 1.64 Å [SiO₄ tetrahedron]", "O1": "2 Nb at 1.93 Å (149° apart) and 1 K at 2.47 Å", "O2": "1 Si at 1.64 Å, 1 Nb at 2.02 Å (Si–O–Nb 134°) and 2 K at 2.65 and 2.77 Å", "O3": "1 Si at 1.64 Å, 1 Nb at 2.02 Å (Si–O–Nb 153°) and 1 K at 2.58 Å"}, "shortest_distances_of_other_pairs_Å": {"K–Si": 3.21, "Nb–Si": 3.38, "K–Nb": 3.48, "Nb–Nb": 3.72, "Si–Si": 3.98}, "lowest_mixture_of_other_formulas": [{"formula": "K3Nb3Si2O13", "space_group": "P31c", "share_of_atoms": 0.656, "formation_energy_eV_per_atom": -2.872, "structure_is_by_analogy": true}, {"formula": "KNbSi2O7", "space_group": "P4bm", "share_of_atoms": 0.344, "formation_energy_eV_per_atom": -2.938, "structure_is_from": "the Materials Project"}], "energy_above_that_mixture_meV_per_atom": 62}, "notes_on_the_results": {"notes": ["Through its 6 O, Nb shares corners with 2 Nb (Nb–O–Nb 149°) and 4 Si. Through its 4 O, Si shares corners with 4 Nb. That count leaves out K.", "No moments survive from a start with parallel spins.", "The band gap is indirect, from a point near k = (0.46, 0, −0.13) to the zone-boundary point k = (0.5, 0.5, 0). The least direct gap lies at a point near k = (0.42, 0.08, −0.01). Here k is in the reciprocal axes of the conventional cell."]}, "run_times": {"relaxation_and_ground_state": ["The learned potential PET-MAD, first guess at the structure, which DFT may not use (16 atoms): 15 s on 4 vCPUs (AMD EPYC).", "r²SCAN single point (16 atoms, 45 k-points, spin-polarised): 17 s on 4 vCPUs (Intel Xeon).", "r²SCAN single point (16 atoms, 175 k-points): 4 s on 16 vCPUs (AMD EPYC).", "r²SCAN relaxation (16 atoms, 45 k-points, 5 steps): 10 s on 16 vCPUs (Intel Xeon).", "r²SCAN single point with band energies (16 atoms, 48 k-points, bands at 118 k-points): 17 s on 16 vCPUs (Intel Xeon).", "r²SCAN single point with band energies (16 atoms, 48 k-points, bands at 47 k-points): 24 s on 4 vCPUs (Intel Xeon).", "Together these used 12 vCPU-minutes."]}}